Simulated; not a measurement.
{"series": "Loss of X from Ge(SiH3)X3 as a radical, in the gas", "what_changes": "the ligand X", "about": "These values are gathered from the members' own records, and the series may have further members that aren't given here. A pair of members is compared in the methods that have both. The methods disagree on it if two put it in opposite orders, each by more than any stated margin, and it's otherwise too close to tell if one is within that margin. Signs are counted likewise. A percentage is null where the mean size is within the margin. Agreement between methods doesn't show that they're right.", "quantities": [{"quantity": "the reaction's enthalpy at 298 K, in kJ/mol", "methods_and_checks": ["Single points, in Gaussian bases, on PBE0-D3(BJ) structures, with shared vibrational and spin–orbit terms. CCSD(T) is in a triple-zeta basis, with MP2's correction to quadruple zeta. A member may never have been made. The check that follows covers only the members that are marked as within it. On 36 measured main-group bond enthalpies (nearly all to H, halogens or alkyls, and none of them to Ga or In), ωB97M-V is off by a mean of 10 kJ/mol (3.1%), and passes the marks that were set beforehand."], "members": [{"member": "GeH3(SiH3) (X = H)", "note": "It's within the check.", "ωB97M-V": 339.7, "PBE0-D3(BJ)": 329.9, "r²SCAN-D4": 331.4, "ωB97M(2)": 344.9, "CCSD(T)": 344.4}, {"member": "GeMe3(SiH3) (X = Me)", "note": "It's within the check.", "ωB97M-V": 322.6, "PBE0-D3(BJ)": 314.5, "r²SCAN-D4": 297.1, "ωB97M(2)": 329.9, "CCSD(T)": 324.4}, {"member": "Ge(SiH3)Cl3 (X = Cl)", "note": "It's within the check.", "ωB97M-V": 376.3, "PBE0-D3(BJ)": 372.1, "r²SCAN-D4": 369.9, "ωB97M(2)": 382.4, "CCSD(T)": 376.7}], "agreement": {"margin": 4.0, "all methods": {"on_each_member's_sign": {"agree": 3, "disagree": 0}, "on_each_pair's_order": {"agree": 3, "disagree": 0}}, "PBE0-D3(BJ) against ωB97M-V": {"on_each_member's_sign": {"agree": 3, "disagree": 0}, "on_each_pair's_order": {"agree": 3, "disagree": 0}, "mean_difference": -7.37, "mean_absolute_difference_as_percent_of_the_mean_size": 2.1, "mean_absolute_difference_in_changes_between_members_as_percent_of_their_mean_size": 10.4}, "r²SCAN-D4 against ωB97M-V": {"on_each_member's_sign": {"agree": 3, "disagree": 0}, "on_each_pair's_order": {"agree": 3, "disagree": 0}, "mean_difference": -13.4, "mean_absolute_difference_as_percent_of_the_mean_size": 3.9, "mean_absolute_difference_in_changes_between_members_as_percent_of_their_mean_size": 35.6}, "ωB97M(2) against ωB97M-V": {"on_each_member's_sign": {"agree": 3, "disagree": 0}, "on_each_pair's_order": {"agree": 3, "disagree": 0}, "mean_difference": 6.2, "mean_absolute_difference_as_percent_of_the_mean_size": 1.8, "mean_absolute_difference_in_changes_between_members_as_percent_of_their_mean_size": 3.9}, "CCSD(T) against ωB97M-V": {"on_each_member's_sign": {"agree": 3, "disagree": 0}, "on_each_pair's_order": {"agree": 3, "disagree": 0}, "mean_difference": 2.3, "mean_absolute_difference_as_percent_of_the_mean_size": 0.7, "mean_absolute_difference_in_changes_between_members_as_percent_of_their_mean_size": 8.0}}}, {"quantity": "the length of the bond that breaks, in Å", "methods_and_checks": ["Relaxed in PBE0-D3(BJ), in the DFT code. On 33 measured gas-phase bond lengths, PBE0-D3(BJ) is off by a mean of 0.009 Å (0.5%), and passes the marks that were set beforehand."], "members": [{"member": "GeH3(SiH3) (X = H)", "PBE0-D3(BJ)": 1.529}, {"member": "GeMe3(SiH3) (X = Me)", "PBE0-D3(BJ)": 1.956}, {"member": "Ge(SiH3)Cl3 (X = Cl)", "PBE0-D3(BJ)": 2.142}]}]}